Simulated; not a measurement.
{"formula": "CuZnSnO4", "space_group": "Imma", "property": "refractive index and optical absorption", "method": {"name": "r²SCAN by independent particles, moved to HSE06's gap, without excitons, local fields, phonons or spin–orbit coupling", "program": "dft", "known_error": "We have no test on magnets, and in our tests on 54 other crystals with direct gaps over 1.2 eV, it missed the refractive index measured below the gap by 3% on average."}, "notes": ["The onsets share the error of HSE06's gap. In our tests on nine magnetic oxides of copper, HSE06's gap was always wider than the measured one, by 1.4 eV on average.", "The remaining notes are on the crystal's structure and ground state.", "r²SCAN can choose the wrong magnetic order, or give one to a crystal that really has none."], "caution": "Some of these results are doubtful; see the notes after them.", "structure": {"cell": {"a": 5.798, "b": 6.123, "c": 9.111}, "sites": [["Cu", "4c", 0.25, 0.25, 0.25], ["Zn", "4e", 0, 0.25, 0.653], ["Sn", "4a", 0, 0, 0], ["O", "8h", 0, 0.0292, 0.2283], ["O", "8i", 0.2371, 0.25, 0.9851]], "relaxed_in": "r²SCAN", "starting_structure": "a calculated one from the Alexandria database"}, "values": {"refractive_index_at_long_wavelengths": 2.0, "electronic_permittivity": 3.99, "refractive_index_at_589_nm": 2.07, "refractive_index_at_589_nm_by_polarisation": {"along a": 2.1, "along b": 2.1, "along c": 1.99}, "birefringence_at_long_wavelengths": 0.098, "birefringence_at_589_nm": 0.117, "abbe_number": 17, "onset_of_direct_absorption_at_1_per_μm_eV": 3.17, "onset_above_band_gap_eV": 0.22, "onset_of_direct_absorption_at_10_per_μm_eV": 3.57, "direct_absorption_at_589_nm_per_μm": 0, "efficiency_of_an_ideal_solar_cell_0.5_μm_thick_by_direct_absorption_percent": 2.9}, "ground_state": {"method": "r²SCAN", "program": "dft", "energy_above_hull_meV_per_atom": 40, "magnetic_order": "antiferromagnetic"}, "notes_on_the_results": {"notes": ["Every transition is moved up by 1.66 eV, which makes the least direct gap 2.95 eV, as in HSE06. That is also its band gap.", "The transition across r²SCAN's least direct gap is forbidden or nearly so: its Kane energy 2|p|²/m is under 0.01 eV. The first transition at that point whose mean Kane energy is 1 eV or more lies 1.79 eV higher.", "The polarisations' onsets lie close together: their spread, from where one reaches 1 per μm to where all do, is 0.04 eV.", "Up to 10 eV, the mean ε₂, smoothed, has peaks of 1.7 at 3.7 eV, 2.6 at 5.1 eV, 2.8 at 5.7 eV and 2.3 at 6.7 eV.", "Sunlight (AM1.5G) offers 2.1 mA/cm² above the band gap of 2.95 eV, of which a film 500 nm thick on a mirror, with no reflection at its front, absorbs 1.2. With only the radiative loss of a perfect absorber with that gap, a film's efficiency would be 2.9%. That is as uncertain as the absorption near the edge.", "The shift exceeds the gap that it corrects, so the strength of the absorption near the edge is uncertain. Where that absorption is strong, the index is uncertain too, even at long wavelengths. In a magnet one shift for all transitions is crude, and those within an ion's own shell, which colour many such crystals, are missing. Its magnetic order, with its orbitals, has less symmetry than the given structure, and so adds to any difference between polarisations. Domains, or warmth, would average that part out.", "The order of its spins splits polarisations that the given structure makes alike, so the spread of the onsets is unsure, and the birefringence may owe something to that order.", "The remaining notes are on the crystal's structure and ground state.", "Without a U, the gap in r²SCAN of a compound with moments on an open d shell can be several times too narrow."]}, "run_times": {"this_property": ["HSE06 single point with band energies (28 atoms, 30 k-points, bands at 5 k-points, spin-polarised): 2.7 min on 16 vCPUs (AMD EPYC).", "r²SCAN single point with independent-particle optics, 2 runs (28 atoms, 128 k-points, spin-polarised): 2.5 min (1 k-point for the optics, 35 empty bands) and 29 min (75 empty bands) on 16 vCPUs (AMD EPYC).", "Together these used 9.2 vCPU-hours."]}}